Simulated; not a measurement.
{"formula": "CsYZnCl6", "space_group": "P312", "property": "Bader charges", "method": {"name": "r²SCAN+rVV10, with Bader's analysis of the density", "program": "our DFT code", "known_error": "In our tests on over 100 crystals, our DFT code's and VASP's mean charges of an element differed by 0.01 e in the median, and by about 0.3 e at most, in perchlorates, where our DFT code's match a calculation with all the electrons."}, "notes": ["A Bader charge is not an oxidation state: in a salt it's usually smaller, and in an alloy it also counts how the atoms share the space.", "Our own script averages the atoms' charges, and gives any maximum of the density on a bond between two like atoms of a non-metal or metalloid to those atoms.", "The remaining notes are on the crystal's structure and ground state.", "The gap of a halide in r²SCAN+rVV10 is typically 25 to 35% too narrow, by our tests."], "structure": {"cell": {"a": 6.613, "c": 7.718}, "sites": [["Cs", "1a", 0, 0, 0], ["Y", "1d", "1/3", "2/3", 0.5], ["Zn", "1f", "2/3", "1/3", 0.5], ["Cl", "6l", 0.3792, 0.0192, 0.311]], "relaxed_in": "r²SCAN+rVV10", "starting_structure": "a calculated one from the Alexandria database"}, "values": {"mean_charges_e": {"Cs": 0.9, "Y": 2.19, "Zn": 1.24, "Cl": -0.72}, "mean_basin_volumes_Å3": {"Cs": 38.9, "Y": 13.9, "Zn": 10.4, "Cl": 32.9}}, "ground_state": {"method": "r²SCAN+rVV10", "program": "our DFT code", "energy_above_hull_meV_per_atom": 60, "magnetic_order": "none"}, "notes_on_the_results": {"notes": ["The basins leave out 11% of the cell, where the density is under 0.001 electrons per bohr³."]}, "run_times": {"this_property": ["Our DFT code, r²SCAN+rVV10 single point with Bader charges (9 atoms, 150 k-points): 34 s on 4 vCPUs (Intel Xeon)."]}}